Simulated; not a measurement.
{"formula": "Pb0.257Sr0.743Te", "space_group": "Fm-3m", "property": "random alloy", "of": {"alloy": "Pb1-xSrxTe", "x": 0.743}, "method": {"name": "r²SCAN+rVV10 on a special quasirandom cell of 70 atoms, at 0 K and without the entropy of mixing; the gap is HSE06's without spin–orbit coupling, self-consistent on one k-point, plus what a dense mesh adds in the end members, and with degenerate band edges averaged", "program": "The DFT code, and icet 4.0 for the arrangement", "known_error": "In our tests on 56 compounds of Tl, Pb or Bi, HSE06 without spin–orbit coupling missed the measured gap by 0.5 eV on average, and was usually too wide; in 15 alloys, mostly of tetrahedral semiconductors, its bowing was 0.2 eV off on average."}, "notes": ["The gap with spin–orbit coupling is HSE06's, less the 0.27 eV that the coupling takes from the end members' gaps in r²SCAN+rVV10, in proportion.", "The distances are means over each shared site's 6 nearest atoms.", "Our list of phases has no other structure of this formula, so none was compared."], "structure": {"cell": {"a": 6.629}, "sites": [[{"Pb": 0.257, "Sr": 0.743}, "4a", 0, 0, 0], ["Te", "4b", 0.5, 0.5, 0.5]], "relaxed_in": "r²SCAN+rVV10", "starting_structure": "one between the relaxed PbTe and SrTe, both begun in the structure of PbTe, which is a measured one from the Crystallography Open Database"}, "values": {"band_gap_eV": 2.83, "band_gap_with_spin_orbit_eV": 2.56, "gap_type": "indirect", "valence_top_at": "Γ", "conduction_bottom_at": "X", "bowing_at_this_x_eV": 1.8, "end_members_gaps_in_this_structure_eV": {"PbTe": 1.15, "SrTe": 2.44}, "mixing_energy_meV_per_atom": 11.6, "interaction_parameter_eV_per_shared_site": 0.121, "formation_energy_eV_per_atom": -1.63, "density_g_per_cm3": 5.61, "volume_Å3_per_atom": 36.41, "volume_above_vegards_law_percent": 0.4, "mean_nearest_neighbour_distances_Å": {"Pb–Te": 3.29, "Sr–Te": 3.32}}, "ground_state": {"method": "r²SCAN+rVV10", "program": "dft", "energy_above_hull_meV_per_atom": 12}, "notes_on_the_results": {"notes": ["The bowing is of the gap from Γ to X, which is 5.29 eV in PbTe and 2.44 in SrTe.", "The structure is the supercell's average, in PbTe's symmetry, and the atoms lie up to 0.06 Å from its sites. A learned potential took the relaxation's first steps, and DFT finished it.", "The formation energy is relative to fcc Sr (ferromagnetic in r²SCAN+rVV10, unlike the real metal; the moments lower it by about 8 meV per atom), fcc Pb and trigonal Te."]}, "run_times": {"this_property": ["r²SCAN+rVV10 single point, 7 runs (2 atoms): from 5 s (5×5×5 k-mesh, spin-polarised) to 10 s (8×8×8 k-mesh) on 4 vCPUs, summing to 48 s.", "r²SCAN+rVV10 relaxation, 5 runs (2 atoms): from 6 s (5×5×5 k-mesh, 4 steps) to 11 s (5×5×5 k-mesh, 5 steps) on 4 vCPUs, summing to 39 s.", "r²SCAN+rVV10 relaxation (70 atoms, 2×2×2 k-mesh, 4 steps): 1.9 min on 16 vCPUs (AMD EPYC).", "r²SCAN+rVV10 single point with band energies, 7 runs (2 atoms): from 4 s (5×5×5 k-mesh, bands at 6 k-points) to 7 s (5×5×5 k-mesh, bands at 47 k-points) on 4 vCPUs, summing to 39 s.", "r²SCAN+rVV10 single point with band energies (70 atoms, 1 k-point, bands at 4 k-points): 32 s on 16 vCPUs (AMD EPYC).", "r²SCAN+rVV10+SOC single point with band energies, 4 runs (2 atoms): from 5 s (5×5×5 k-mesh, with a search for the band edges over many further k-points) to 10 s (5×5×5 k-mesh, bands at 9 k-points) on 4 vCPUs, summing to 31 s.", "The learned potential PET-MAD, first guess at the structure, which DFT may not use (2 atoms): 15 s on 4 vCPUs (AMD EPYC).", "The learned potential PET-MAD, relaxations of the shaken end members, with the choice of their supercell (70 atoms): 42 s on 4 vCPUs (AMD EPYC).", "HSE06 single point with band energies, 4 runs (2 atoms, bands at 4 k-points): from 8 s (6×6×6 k-mesh) to 14 s (35 k-points) on 16 vCPUs (AMD EPYC), summing to 39 s.", "icet and the learned potential PET-MAD, search for a special quasirandom structure, and its relaxation to start DFT from (70 atoms): 31 s on 4 vCPUs (AMD EPYC).", "HSE06 single point with unfolded bands (70 atoms, 1 k-point, bands at 2 k-points): 20 min on 32 vCPUs (AMD EPYC).", "Together these used 12 vCPU-hours.", "Of these, the runs added for a random alloy's supercell (methods run: r²SCAN+rVV10, a learned potential, HSE06, r²SCAN+rVV10+SOC) used 11 vCPU-hours.", "A calculation may also rest on runs that weren't added for it.", "Its runs, timed or not, include those on its pure end members."]}}